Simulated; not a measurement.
{"formula": "TiPdIn2", "space_group": "P4/mmm", "property": "plasma frequency and Fermi velocity", "method": {"name": "r²SCAN", "program": "The DFT code and BoltzTraP2 26.3.1", "known_error": "In our tests on 28 metals, its plasma frequencies missed the measured ones by 13% in the median and were mostly too high, most of all in the magnets Fe and FeSn, at 1.7 and 2.6 times the measured."}, "notes": ["BoltzTraP2 interpolated the bands from 161 irreducible k-points. The sums over the Fermi surface are at 300 K, without spin–orbit coupling. The plasma frequency is Drude's, unscreened. All electrons are taken to have one mean free path λ, which isn't calculated. Correlations that make electrons heavier are left out.", "These are the figures of the magnetic order that is given, and can change much with that order."], "caution": "The crystal's structure or ground state is in some doubt; see the notes after the results.", "values": {"plasma_frequency_eV": 3.8, "rms_fermi_velocity_1e5_m_per_s": 4.91, "resistivity_times_mean_free_path_1e-16_ohm_m2": 17.6, "lowest_plasma_frequency_eV": 3.56, "highest_plasma_frequency_eV": 4.24, "resistivity_times_mean_free_path_along_best_axis_1e-16_ohm_m2": 17.2, "resistivity_times_mean_free_path_along_worst_axis_1e-16_ohm_m2": 17.8}, "structure": {"cell": {"a": 3.125, "c": 7.496}, "sites": [["Ti", "1a", 0, 0, 0], ["Pd", "1b", 0, 0, 0.5], ["In", "2h", 0.5, 0.5, 0.2661]], "relaxed_in": "r²SCAN", "starting_structure": "a calculated one from the Alexandria database"}, "ground_state": {"method": "r²SCAN", "program": "dft", "energy_above_hull_meV_per_atom": 36, "magnetic_order": "antiferromagnetic"}, "notes_on_the_results": {"notes": ["The plasma frequency is 3.56 eV in the ab plane and 4.24 along c, with a root mean square of 3.80. On their own k-mesh, these sums have 0.42 states per eV and atom at the Fermi level.", "The resistivity times λ is 17.8 × 10⁻¹⁶ Ω m² in the ab plane and 17.2 along c, with a harmonic mean of 17.6.", "The remaining notes are on the crystal's structure and ground state.", "Only some starts reach its moments, and DFT often gives such a metal moments that the real one lacks, so this one's may not be real."]}, "run_times": {"this_property": ["r²SCAN single point with band energies, 3 runs (8 atoms, 1,728 k-points, spin-polarised): from 21 s (bands at 60 k-points) to 35 s (bands at 320 k-points) on 16 vCPUs (AMD EPYC), summing to 85 s.", "BoltzTraP2, band interpolation and Boltzmann transport, 2 runs (8 atoms, 10 bands): 6 s (60 irreducible k-points) and 7 s (161 irreducible k-points) on 4 vCPUs (Intel Xeon).", "Together these used 24 vCPU-minutes."]}}